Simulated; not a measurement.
{"formula": "SrYCuTeS2", "space_group": "Cmcm", "property": "Seebeck coefficient against doping and temperature", "of": {"carriers": "holes"}, "method": {"name": "Boltzmann equation at a constant relaxation time, on r²SCAN's bands with spin–orbit coupling and without rVV10", "program": "The DFT code and BoltzTraP2 26.3.1", "known_error": "In our tests on 18 doped crystals with gaps under 1 eV in r²SCAN, it missed 76 measured coefficients by 24 μV/K in the median, and nine in ten by under 100. Our checks add no k-points between the lines that a note describes, so a value can occasionally be off by several times what they show, above all where many bands cross near an edge, as in a supercell."}, "notes": ["Each mass is that of one parabolic band with as many holes and the same conductivity or Seebeck coefficient. Those are of the holes alone, and count the undoped crystal's own among them.", "While one sign of carrier conducts, the coefficient depends on how the relaxation time changes with energy, and not on its length. The second set of values has scattering in proportion to the density of states, which in doped crystals missed measurements by more, nearly always falling short, and sometimes had the wrong sign.", "The highest power factor is sought among the dopings of 10¹⁷ to 10²¹ per cm³ that give the coefficient the carriers' own sign, and leave the Fermi level within 0.5 eV of the gap.", "Doping only moves the Fermi level in the static crystal's bands, which is crude at 10²¹ per cm³. Phonon drag and polarons are left out, and whether the crystal can be so doped or so heated isn't calculated.", "The remaining notes are on the crystal's structure and ground state.", "r²SCAN+rVV10 puts Cu's and Ag's filled d levels too high, so such a compound's gap is typically 0.6 to 1.1 eV too narrow, and can close."], "caution": "Some of these results are doubtful; see the notes after them.", "structure": {"cell": {"a": 4.014, "b": 13.889, "c": 10.936}, "sites": [["Sr", "4c", 0, 0.2136, 0.25], ["Y", "4a", 0, 0, 0], ["Cu", "4c", 0, 0.5209, 0.25], ["Te", "4c", 0, 0.9007, 0.25], ["S", "8f", 0, 0.3796, 0.5799]], "relaxed_in": "r²SCAN+rVV10", "starting_structure": "a calculated one from the Open Quantum Materials Database"}, "values": {"net_doping_per_cm3": [1e+18, 1e+19, 1e+20, 1e+21], "seebeck_coefficient_microvolt_per_K": {"300 K": [531, 333, 139, 18], "600 K": [593, 395, 198, 45], "900 K": [524, 432, 237, 72]}, "seebeck_coefficient_with_scattering_by_density_of_states_microvolt_per_K": {"300 K": [522, 323, 129, -2], "600 K": [577, 379, 181, 3], "900 K": [474, 408, 210, 20]}, "seebeck_coefficient_by_axis_microvolt_per_K": {"a": {"300 K": [533, 334, 140, 18], "600 K": [595, 396, 200, 42], "900 K": [540, 433, 237, 69]}, "b": {"300 K": [466, 270, 111, null], "600 K": [586, 412, null, null], "900 K": [-686, null, null, null]}, "c": {"300 K": [527, 328, 134, 20], "600 K": [588, 390, 193, 54], "900 K": [512, 429, 235, 86]}}, "conductivity_over_relaxation_time_1e18_per_ohm_m_s": {"300 K": [0.051, 0.51, 4.9, 32], "600 K": [0.047, 0.47, 4.5, 31], "900 K": [0.05, 0.42, 4.1, 30]}, "conductivity_over_relaxation_time_by_axis_1e18_per_ohm_m_s": {"a": {"300 K": [0.12, 1.2, 12, 79], "600 K": [0.11, 1.1, 11, 76], "900 K": [0.12, 1.0, 9.9, 71]}, "b": {"300 K": [0.00011, 0.0011, 0.0067, null], "600 K": [8e-05, 0.00078, null, null], "900 K": [0.0012, null, null, null]}, "c": {"300 K": [0.032, 0.32, 3.0, 17], "600 K": [0.028, 0.28, 2.7, 17], "900 K": [0.03, 0.25, 2.4, 17]}}, "undoped_seebeck_coefficient_microvolt_per_K": {"600 K": 115, "900 K": 58}, "undoped_seebeck_coefficient_with_scattering_by_density_of_states_microvolt_per_K": {"600 K": -82, "900 K": -39}, "undoped_seebeck_coefficient_by_axis_microvolt_per_K": {"a": {"600 K": 207, "900 K": 120}, "b": {"600 K": -973, "900 K": -692}, "c": {"600 K": 63, "900 K": 21}}, "undoped_conductivity_over_relaxation_time_1e18_per_ohm_m_s": {"600 K": 0.00069, "900 K": 0.025}, "undoped_conductivity_over_relaxation_time_by_axis_1e18_per_ohm_m_s": {"a": {"600 K": 0.0015, "900 K": 0.056}, "b": {"600 K": 0.00011, "900 K": 0.0039}, "c": {"600 K": 0.00044, "900 K": 0.016}}, "undoped_carriers_of_each_sign_per_cm3": {"600 K": 8100000000000000.0, "900 K": 3.2e+17}, "fermi_level_below_the_valence_band_top_eV": {"300 K": [-0.11, -0.04, 0.03, 0.3], "600 K": [-0.25, -0.13, 0.0, 0.29], "900 K": [-0.41, -0.24, -0.04, 0.27]}, "conductivity_mass_in_electron_masses": {"300 K": [0.55, 0.55, 0.57, 0.88], "600 K": [0.6, 0.6, 0.62, 0.9], "900 K": [0.67, 0.67, 0.69, 0.95]}, "seebeck_mass_in_electron_masses": {"300 K": [1.3, 1.3, 1.2, 0.6], "600 K": [1.1, 1.1, 1.0, 0.75], "900 K": [0.97, 0.97, 0.94, 0.83]}, "highest_power_factor_over_relaxation_time_1e10_W_per_m_K2_s": {"300 K": 9.8, "600 K": 18, "900 K": 25}, "doping_at_that_power_factor_per_cm3": {"300 K": 7e+19, "600 K": 1e+20, "900 K": 2e+20}, "seebeck_coefficient_at_that_power_factor_microvolt_per_K": {"300 K": 170, "600 K": 173, "900 K": 173}, "gap_of_these_bands_eV": 0.97}, "ground_state": {"method": "r²SCAN+rVV10", "program": "dft", "energy_above_hull_meV_per_atom": 67, "magnetic_order": "none"}, "notes_on_the_results": {"notes": ["The undoped crystal's own electrons and holes change the coefficient by 10 μV/K or more up to 10¹⁸ per cm³ at 900 K, and the second set's often at heavier doping and lower temperature too. Those values hang on the gap, and on giving electrons and holes the same relaxation time. r²SCAN usually makes a gap too narrow. HSE06 gives these bands a gap of 1.42 eV.", "The bands have a gap of 0.97 eV, against a gap of 1.01 eV without spin–orbit coupling.", "Within 0.3 eV of their top, the valence bands have maxima at the zone-boundary point k = (0, 1, 0) (one valley). Here k is in the reciprocal axes of the conventional cell. Valleys with a barrier of under 15 meV between them count as one. Where two bands cross, the interpolation can make the crossing look like a valley.", "The sums count the calculated bands' states within 1.2 eV of the band edges, with BoltzTraP2's limit on the Fermi function's argument (fd._FD_XMAX) set to 60. For the second set, our script finds the mean squared velocity at each energy in bins of 0.005 meV, on up to eight randomly shifted k-meshes.", "BoltzTraP2 interpolated the bands from 332 k-points that symmetry leaves distinct, and misses further points near the edges by about 1 meV. The crystal's lattice planes lie up to 10.9 Å apart, so each k-point near a band edge was put on a line of 12 across the zone, at right angles to those planes. As a check, the sums were repeated with lines of half as many, and with a Fourier series that is smoother from one line to the next, each time with other random shifts. That changes the given tables of Seebeck coefficients and conductivities by 5% or less, with a coefficient's size taken as at least 86 μV/K and at most 500. Any that it changes by over 5%, or doesn't give, is null, as is an axis's coefficient wherever its conductivity is. So is any mass or power factor that rests on one, or itself changes by over 10%, or whose best doping isn't settled.", "The undoped values hang on the gap, and the coefficient above all on the assumption that electrons and holes have the same relaxation time. At 600 and 900 K the two sets disagree even in its sign, so the bands alone don't settle it. At 600 K they hold only for a perfect crystal, since a real one's defects can outnumber so few carriers. At 300 K so few carriers cross the gap that they aren't given.", "The values without an axis are for grains of all orientations side by side. It can conduct under 5% as well along b as it does at best, so the coefficient there is of little use, and a few carriers of the other sign can set it."]}, "run_times": {"this_property": ["r²SCAN single point, 2 runs (12 atoms): 19 s (48 k-points) and 20 s (144 k-points) on 4 vCPUs (AMD EPYC).", "r²SCAN single point with band energies, 2 runs (12 atoms, 48 k-points): 12 s (bands at 8 k-points) and 22 s (bands at 52 k-points) on 4 vCPUs (AMD EPYC).", "r²SCAN+SOC single point with band energies, 3 runs (12 atoms, 48 k-points): from 32 s (bands at 68 k-points) to 2.5 min (bands at 113 k-points) on 16 vCPUs, summing to 3.8 min.", "r²SCAN+SOC single point with band energies (12 atoms, 48 k-points, bands at 147 k-points): 1.9 min on 16 vCPUs (Intel Xeon).", "BoltzTraP2, band interpolation and Boltzmann transport, 3 runs (12 atoms, 6 bands): from 8 s to 11 s (both of those: 332 irreducible k-points) on 4 vCPUs (AMD EPYC), summing to 28 s.", "BoltzTraP2, band interpolation and search for valleys (12 atoms, 6 bands, 191 irreducible k-points): 3 s on 4 vCPUs (AMD EPYC).", "Together these used 98 vCPU-minutes."]}}